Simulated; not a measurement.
{"formula": "Ca2MgAg3", "space_group": "P-3m1", "property": "relaxed structure and formation energy", "method": {"name": "r²SCAN", "program": "dft", "known_error": "On alloys and other crystals with few anions or none in our tests, it missed measured formation enthalpies by 0.05 eV per atom and volumes by 1.5% on average. Its competing phases and elements may have used any of our builds. Put on one zero, their energies agreed within 0.13 meV per atom in nine of ten, but about one magnetic run in fifty ended in another state."}, "notes": ["A learned potential took the relaxation's first steps, and DFT finished it. No distortion of lower symmetry was looked for, except any that an order of spins or orbitals brings, so the crystal may be unstable against one.", "The hull is built from a list of measured and predicted phases of these elements, in the same method. Most of those were relaxed by a learned potential and then loosely by DFT, which in a few left the potential's cell as it was.", "In our tests the cohesive energies of 22 transition metals missed by 0.4 eV per atom on average, and a compound carries its elements' errors in proportion.", "The states at the Fermi level are averaged over about 0.1 eV.", "A label such as Ca1 counts that element's sites, in the structure's order.", "The formation energy is relative to fcc Ca, hcp Mg and fcc Ag."], "structure": {"cell": {"a": 5.071, "c": 12.297}, "sites": [["Ca", "1a", 0, 0, 0], ["Ca", "1b", 0, 0, 0.5], ["Ca", "2d", "1/3", "2/3", 0.1789], ["Mg", "2d", "1/3", "2/3", 0.6641], ["Ag", "2c", 0, 0, 0.2563], ["Ag", "2d", "1/3", "2/3", 0.4268], ["Ag", "2d", "1/3", "2/3", 0.9047]], "relaxed_in": "r²SCAN", "before_relaxation": {"source": "a calculated one from the Alexandria database", "space_group": "P-3m1", "cell": {"a": 5.106, "c": 12.429}, "sites": [["Ca", "1a", 0, 0, 0], ["Ca", "1b", 0, 0, 0.5], ["Ca", "2d", "1/3", "2/3", 0.1782], ["Mg", "2d", "1/3", "2/3", 0.6635], ["Ag", "2c", 0, 0, 0.2562], ["Ag", "2d", "1/3", "2/3", 0.4267], ["Ag", "2d", "1/3", "2/3", 0.9055]]}}, "values": {"formation_energy_eV_per_atom": -0.235, "energy_above_hull_meV_per_atom": 40, "cohesive_energy_eV_per_atom": 2.65, "band_gap_eV": 0.0, "states_at_fermi_level_per_eV_per_atom": 0.51, "unenhanced_sommerfeld_coefficient_mJ_per_K2_per_mol_of_atoms": 1.19, "density_g_per_cm3": 5.19, "volume_Å3_per_atom": 22.82, "magnetic_order": "none", "dimensions_of_bonding": 3, "is_polar": false, "nearest_neighbours_Å": {"Mg–Ag": 2.92, "Ca–Ag": 3.0}, "neighbours": {"Ca1": "8 Ag at 3.15 Å and 6 Ca at 3.66 Å", "Ca2": "8 Ag (2 at 3.00 and 6 at 3.06 Å) and 6 Mg at 3.56 Å", "Ca3": "8 Ag at 3.05 to 3.37 Å, 3 Mg at 3.51 Å and 3 Ca at 3.66 Å", "Mg": "8 Ag at 2.92 to 3.13 Å and 6 Ca (3 at 3.51 and 3 at 3.56 Å)", "Ag1": "5 Ca (1 at 3.00, 3 at 3.08 and 1 at 3.15 Å), 3 Mg at 3.09 Å and 6 Ag (3 at 3.53 and 3 at 3.60 Å)", "Ag2": "4 Mg (1 at 2.92 and 3 at 3.13 Å), 4 Ca (1 at 3.05 and 3 at 3.06 Å) and 3 Ag at 3.44 Å", "Ag3": "1 Mg at 2.96 Å, 7 Ca (3 at 3.10, 3 at 3.15 and 1 at 3.37 Å) and 3 Ag at 3.53 Å"}, "lowest_mixture_of_other_formulas": [{"formula": "CaAg", "space_group": "Pnma", "share_of_atoms": 0.667, "formation_energy_eV_per_atom": -0.308, "structure_is_by_analogy": true}, {"formula": "MgAg", "space_group": "Pm-3m", "share_of_atoms": 0.333, "formation_energy_eV_per_atom": -0.211, "structure_is_from": "the Materials Project"}], "energy_above_that_mixture_meV_per_atom": 40}, "notes_on_the_results": {"notes": ["Another structure of this formula, one from the Materials Project in space group P6_3/mmc, lies 14 meV per atom below the crystal. That structure has a formation energy of −0.249 eV per atom and 22.7 Å³ per atom, and is listed with 12 atoms in its primitive cell. On its own mesh of k-points, that structure's gap is zero in r²SCAN.", "The CaAg in the mixture lies 2 meV per atom below a measured form, which is in space group Cmcm (COD 1509163).", "No lower state came from starting with parallel or opposed spins."]}, "run_times": {"relaxation_and_ground_state": ["The learned potential PET-MAD, first guess at the structure, which DFT may not use (12 atoms): 11 s on 4 vCPUs (AMD EPYC).", "r²SCAN single point, 9 runs (12 atoms): from 16 s (144 k-points, light settings) to 39 s (400 k-points) on 4 vCPUs (Intel Xeon), summing to 4.6 min.", "r²SCAN single point, 2 runs (24 atoms, 72 k-points, spin-polarised, light settings): 44 to 54 s each on 16 vCPUs (Intel Xeon).", "r²SCAN relaxation (12 atoms, 144 k-points, 5 steps): 6 s on 16 vCPUs (AMD EPYC).", "r²SCAN single point with band energies (12 atoms, 243 k-points, bands at 110 k-points): 10 s on 16 vCPUs (AMD EPYC).", "Together these used 50 vCPU-minutes."]}}